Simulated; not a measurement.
{"formula": "CsPaH2Br8", "space_group": "P-1", "property": "refractive index and optical absorption", "method": {"name": "r²SCAN+rVV10 by independent particles, moved to HSE06's gap, without excitons, local fields, phonons or spin–orbit coupling", "program": "dft", "known_error": "In our tests on 54 crystals with direct gaps over 1.2 eV, it missed the refractive index measured below the gap by 3% on average, while Abbe numbers were about a quarter too high, and absorption near the edge was often only half the measured."}, "notes": ["If p, d or f levels of Pa form a band edge, spin–orbit coupling mixes them, which can brighten a weak or forbidden transition, though not one that parity forbids. r²SCAN+rVV10 misplaces the f levels of Pa, so the transitions from or to them are unreliable.", "The onsets share the error of HSE06's gap. In our three tests on gaps that end in an empty f level, HSE06 without spin–orbit coupling lay 0 to 1.1 eV above the measured optical gap.", "Coordinates of k are in the reciprocal axes of the conventional cell.", "The remaining notes are on the crystal's structure and ground state.", "Few compounds of Pa have been made, so a missing competing phase is likelier than usual.", "Where empty 5f levels set the gap, that in r²SCAN+rVV10 can be far narrower than a hybrid functional's, and we haven't tested it against measurement.", "With spin–orbit coupling a gap in r²SCAN+rVV10 is usually too narrow, so it needn't be nearer the real one than the gap without."], "caution": "Some of these results are doubtful; see the notes after them.", "structure": {"cell": {"a": 6.835, "b": 6.716, "c": 9.487, "alpha": 91.53, "beta": 61.3, "gamma": 81.43}, "sites": [["Cs", "1a", 0, 0, 0], ["Pa", "1b", 0, 0, 0.5], ["H", "2i", 0.444, 0.3956, 0.7264], ["Br", "2i", -0.0004, 0.3223, 0.6757], ["Br", "2i", 0.3215, 0.7766, 0.5525], ["Br", "2i", 0.3264, 0.1108, 0.2255], ["Br", "2i", 0.3223, 0.4511, 0.8987]], "relaxed_in": "r²SCAN+rVV10", "starting_structure": "a calculated one from the Alexandria database"}, "values": {"refractive_index_at_long_wavelengths": 1.86, "electronic_permittivity": 3.45, "refractive_index_at_589_nm": 1.92, "refractive_index_at_589_nm_by_polarisation": {"at 29° from a": 1.89, "at 27° from b": 1.9, "at 36° from c": 1.97}, "birefringence_at_long_wavelengths": 0.077, "birefringence_at_589_nm": 0.082, "abbe_number": 18, "onset_of_direct_absorption_at_1_per_μm_eV": 3.68, "onset_above_band_gap_eV": 0.24, "onset_of_direct_absorption_at_10_per_μm_eV": 3.78, "direct_absorption_at_589_nm_per_μm": 0, "efficiency_of_an_ideal_solar_cell_0.5_μm_thick_by_direct_absorption_percent": 0.8}, "ground_state": {"method": "r²SCAN+rVV10", "program": "dft", "energy_above_hull_meV_per_atom": 8, "magnetic_order": "none"}, "notes_on_the_results": {"notes": ["Every transition is moved up by 1.19 eV, which makes the least direct gap 3.46 eV, as in HSE06. That is also its band gap, to within 0.02 eV.", "The transition across r²SCAN+rVV10's least direct gap, at a point near k = (0.1, −0.44, 0.59), is forbidden or nearly so: its Kane energy 2|p|²/m is under 0.01 eV. The first transition at that point whose mean Kane energy is 1 eV or more lies 2.73 eV higher.", "The polarisations' onsets lie close together: their spread, from where one reaches 1 per μm to where all do, is 0.06 eV.", "Up to 10 eV, the mean ε₂, smoothed by 0.1 eV, has peaks of 2.2 at 4.2 eV and 5.5 at 6.7 eV.", "Spin–orbit coupling, which is left out, narrows the least direct gap by 0.22 eV, and may move the onsets by as much.", "The remaining notes are on the crystal's structure and ground state.", "The crystal's relaxation moved far from the starting structure.", "The crystal's strongest bonds, judged by their lengths, formed chains before its relaxation, and now form a three-dimensional network."]}, "run_times": {"this_property": ["HSE06 single point with band energies (12 atoms, 32 k-points, bands at 5 k-points): 2.6 min on 32 vCPUs (Intel Xeon).", "r²SCAN+rVV10 single point with independent-particle optics (12 atoms, 48 k-points, 12-point k-mesh for the optics, 118 bands, k·p interpolation between the k-points): 48 s on 16 vCPUs (Intel Xeon).", "r²SCAN+rVV10 single point with independent-particle optics (12 atoms, 48 k-points, 1 k-point for the optics, 36 empty bands): 26 s on 16 vCPUs (Intel Xeon).", "Together these used 1.7 vCPU-hours."]}}